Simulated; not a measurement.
{"series": "A metal's adatom takes a ligand from the terrace and desorbs (the metal and its face: Ru on Ru(10-10); the element that it takes: F; its other ligands, which are O atoms: 0; the atoms of that element on the cell's terrace: 1)", "what_changes": "the atoms of that element that it already has", "about": "These values are gathered from the members' own records, and the series may have further members that aren't given here. A pair of members is compared in the methods that have both. The methods disagree on it if two put it in opposite orders, each by more than any stated margin, and it's otherwise too close to tell if one is within that margin. Signs are counted likewise. A percentage is null where the mean size is within the margin. Agreement between methods doesn't show that they're right.", "quantities": [{"quantity": "the barrier to the ligand's uptake, from the lowest earlier minimum, in eV"}, {"quantity": "the reaction energy of the ligand's uptake, to the lowest adsorbed product found, in eV", "methods_and_checks": ["Plane-wave PAW DFT on slabs in the DFT code, with no zero-point terms. A learned potential proposed the structures, r²SCAN+rVV10 converged them, and any other method is a single point on those. This sort of step hasn't been checked against measurements. In a related check of 14 measured bonds of H, O, Cl and I atoms to metals, r²SCAN+rVV10 overbound by a mean 12% (28% in the four with a halogen), where RPBE erred by 5%. The methods' agreement is therefore also counted without them."], "agreement": {"margin": 0.03, "rev-vdW-DF2 against r²SCAN+rVV10": {"on_each_pair's_order": {"agree": 15, "disagree": 0}, "mean_difference": 0.0417, "mean_absolute_difference_as_percent_of_the_mean_size": 10.3}, "RPBE against r²SCAN+rVV10": {"on_each_pair's_order": {"agree": 14, "disagree": 0, "too_close_to_tell": 1}, "mean_difference": 0.04, "mean_absolute_difference_as_percent_of_the_mean_size": 21.1}}}, {"quantity": "the desorption energy of the lowest adsorbed product found, in eV", "methods_and_checks": ["Plane-wave PAW DFT on slabs in the DFT code, with no zero-point terms. A learned potential proposed the structures, r²SCAN+rVV10 converged them, and any other method is a single point on those. This sort of step hasn't been checked against measurements. In a related check of 14 measured bonds of H, O, Cl and I atoms to metals, r²SCAN+rVV10 overbound by a mean 12% (28% in the four with a halogen), where RPBE erred by 5%. The methods' agreement is therefore also counted without them."], "agreement": {"margin": 0.03, "all methods but RPBE": {"on_each_pair's_order": {"agree": 13, "disagree": 2}}, "all methods": {"on_each_pair's_order": {"agree": 13, "disagree": 2}}, "rev-vdW-DF2 against r²SCAN+rVV10": {"on_each_pair's_order": {"agree": 13, "disagree": 2}, "mean_difference": -0.0467, "mean_absolute_difference_as_percent_of_the_mean_size": 6.2}, "RPBE against r²SCAN+rVV10": {"on_each_pair's_order": {"agree": 13, "disagree": 2}, "mean_difference": -1.47, "mean_absolute_difference_as_percent_of_the_mean_size": 27.0}}}, {"quantity": "the reaction energy, to the product in the gas, in eV", "methods_and_checks": ["Plane-wave PAW DFT on slabs in the DFT code, with no zero-point terms. A learned potential proposed the structures, r²SCAN+rVV10 converged them, and any other method is a single point on those. This sort of step hasn't been checked against measurements. In a related check of 14 measured bonds of H, O, Cl and I atoms to metals, r²SCAN+rVV10 overbound by a mean 12% (28% in the four with a halogen), where RPBE erred by 5%. The methods' agreement is therefore also counted without them."], "agreement": {"margin": 0.03, "all methods but RPBE": {"on_each_pair's_order": {"agree": 13, "disagree": 0, "too_close_to_tell": 2}}, "all methods": {"on_each_pair's_order": {"agree": 11, "disagree": 3, "too_close_to_tell": 1}}, "rev-vdW-DF2 against r²SCAN+rVV10": {"on_each_pair's_order": {"agree": 13, "disagree": 0, "too_close_to_tell": 2}, "mean_difference": -0.005, "mean_absolute_difference_as_percent_of_the_mean_size": 5.7}, "RPBE against r²SCAN+rVV10": {"on_each_pair's_order": {"agree": 11, "disagree": 3, "too_close_to_tell": 1}, "mean_difference": -1.43, "mean_absolute_difference_as_percent_of_the_mean_size": 23.6}}}]}